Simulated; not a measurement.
{"formula": "ZrMoP", "space_group": "P-62m", "property": "surface energy and work function", "of": {"face": "(1 1 -2 0)", "terminations": ["half a plane of Mo, with Mo at 0.85 Å beneath it as cut", "half a plane of Mo, with 3 P at 0.87 Å beneath it as cut"]}, "method": {"name": "r²SCAN on a slab", "program": "dft", "known_error": "In our r²SCAN tests, work functions were 0.2 eV too low on average and up to 0.7 (37 faces of 16 crystals), and five elements' mean surface energies within 21% of measurement; compounds' are untested."}, "notes": ["The surface stress is rough: in our test on one face of a metal, it went from 0.8 to 1.9 N/m with the mesh and the thickness.", "The cut leaves half of one plane on each side, and a face that ends in a whole plane can have very different values.", "The cut breaks 19.3 Zr–Mo (2.95 to 2.99 Å), 14.5 Mo–P (2.45 to 2.64 Å), 12.1 Zr–P (2.73 to 2.80 Å), 9.7 Zr–Zr (3.66 Å) and 2.4 Mo–Mo (3.02 Å) bonds per nm², for the two new faces together.", "The slab's two sides differ, so its energy and stress are their means, and any pair of numbers is in the order of the terminations.", "The slab is bare and stoichiometric. A learned potential (PET-OMat) chose its cut and starting positions, from which r²SCAN relaxed it, with its middle held. A reconstruction may have been missed, and no other thickness was tried."], "values": {"mean_surface_energy_J_per_m2": 2.56, "work_function_eV": [4.06, 4.22], "mean_tensile_surface_stress_averaged_over_directions_N_per_m": 1.9, "outer_atoms_move_out_from_slab_middle_A": [{"Mo": -0.02}, {"Mo": -0.11}]}, "structure": {"cell": {"a": 6.938, "c": 3.445}, "sites": [["Zr", "3f", 0.4034, 0, 0], ["Mo", "3g", 0.7485, 0, 0.5], ["P", "1a", 0, 0, 0], ["P", "2d", "1/3", "2/3", 0.5]], "relaxed_in": "r²SCAN", "starting_structure": "a calculated one from the Materials Project", "slab": {"atoms": 54, "thickness_A": 10.4, "surface_cell": {"a": 3.45, "b": 24.03, "gamma": 90.0}}}, "ground_state": {"method": "r²SCAN", "program": "dft", "energy_above_hull_meV_per_atom": 0, "magnetic_order": "none"}, "notes_on_the_results": {"notes": ["Relaxing forms new Mo–Mo bonds of 2.19 Å in place of severed ones.", "Another cut of this face gives 2.51 J/m², as the mean of its two sides."]}, "run_times": {"this_property": ["The learned potential PET-OMat, first guess at the structure, which DFT may not use (9 atoms): 9 s on 4 vCPUs (AMD EPYC).", "The learned potential PET-OMat, screening and relaxations of candidate slabs, 4 runs (at most 112 atoms): from 22 s (1 face) to 2.6 min (9 faces) on 16 vCPUs, summing to 4.8 min.", "r²SCAN relaxation in a fixed cell, 4 runs (cell with vacuum): from 22 s (27 atoms, 33 k-points, 5 steps) to 2.8 min (54 atoms, 22 k-points, 6 steps) on 16 vCPUs (AMD EPYC), summing to 4.6 min.", "r²SCAN single point, 5 runs: from 21 s (27 atoms, 64 k-points, cell with vacuum) to 2.4 min (54 atoms, 48 k-points, cell with vacuum) on 16 vCPUs (AMD EPYC), summing to 5.4 min.", "r²SCAN single point, 3 runs (9 atoms): from 32 s (1,216 k-points) to 93 s (1,520 k-points) on 4 vCPUs (AMD EPYC), summing to 3.5 min.", "Together these used 4.2 vCPU-hours.", "These runs were for 4 cuts of its faces together."]}}